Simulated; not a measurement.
{"formula": "Cu6InO8", "space_group": "Fm-3m", "property": "magnetic ordering temperature, exchange couplings and magnons", "method": {"name": "r²SCAN linear response, with a classical Monte Carlo", "program": "The DFT code and UppASD 6.0.2"}, "notes": ["These values belong to the calculated collinear order, which may well not be the real one, and another order would have others.", "The spins are turned slightly, with all the electrons free to relax, and the energy is mapped on E = −Σ J e·e over pairs of unit vectors, so a positive J favours parallel spins.", "The model leaves out anisotropy, which can hold a collinear order against a small gain.", "The Curie–Weiss temperature is much rougher than an ordering temperature, and can have the wrong sign where couplings compete.", "A coupling's neighbours are the number of such pairs that an atom of its first site has, on average.", "The remaining notes are on the crystal's structure and ground state.", "Without a U, r²SCAN can turn an insulating oxide or halide with moments into a metal.", "r²SCAN can give a metal moments that are too large, or that the real one lacks, and can choose the wrong order."], "caution": "Some of these results are doubtful; see the notes after them.", "values": {"curie_temperature_K": null, "mean_field_temperature_K": null, "curie_weiss_temperature_K": -125, "model_keeps_the_order": false, "magnon_bandwidth_meV": null, "mean_spins_with_what_they_induce_μB": {"Cu": 0.62}, "chief_couplings": [{"pair": "Cu–Cu", "distance_Å": 3.23, "neighbours": 4, "spins": "opposed", "J_meV": -4.57}, {"pair": "Cu–Cu", "distance_Å": 3.23, "neighbours": 2, "spins": "parallel", "J_meV": 1.46}, {"pair": "Cu–Cu", "distance_Å": 3.23, "neighbours": 2, "spins": "parallel", "J_meV": -0.84}, {"pair": "Cu–Cu", "distance_Å": 4.57, "neighbours": 4, "spins": "opposed", "J_meV": -1.77}, {"pair": "Cu–Cu", "distance_Å": 4.57, "neighbours": 2, "spins": "opposed", "J_meV": 0.56}, {"pair": "Cu–Cu", "distance_Å": 5.6, "neighbours": 8, "spins": "half opposed", "J_meV": -1.51}, {"pair": "Cu–Cu", "distance_Å": 5.6, "neighbours": 6, "spins": "67% opposed", "J_meV": -0.88}, {"pair": "Cu–Cu", "distance_Å": 5.6, "neighbours": 2, "spins": "parallel", "J_meV": 0.02}, {"pair": "Cu–Cu", "distance_Å": 6.46, "neighbours": 12, "spins": "parallel", "J_meV": {"from": -0.92, "to": 1.62}}, {"pair": "Cu–Cu", "distance_Å": 7.23, "neighbours": 16, "spins": "half opposed", "J_meV": {"from": -0.54, "to": -0.02}}, {"pair": "Cu–Cu", "distance_Å": 8.55, "neighbours": 32, "spins": "half opposed", "J_meV": {"from": -0.24, "to": 0.23}}, {"pair": "Cu–Cu", "distance_Å": 9.14, "neighbours": 1, "spins": "parallel", "J_meV": 0.64}, {"pair": "Cu–Cu", "distance_Å": 9.14, "neighbours": 1, "spins": "parallel", "J_meV": 0.39}, {"pair": "Cu–Cu", "distance_Å": 9.14, "neighbours": 4, "spins": "parallel", "J_meV": -0.1}]}, "structure": {"cell": {"a": 9.143}, "sites": [["Cu", "24d", 0, 0.25, 0.25], ["In", "4a", 0, 0, 0], ["O", "32f", 0.1425, 0.1425, 0.1425]], "relaxed_in": "r²SCAN", "starting_structure": "a calculated one from the Materials Project"}, "ground_state": {"method": "r²SCAN", "program": "dft", "energy_above_hull_meV_per_atom": 15, "magnetic_order": "ferrimagnetic"}, "notes_on_the_results": {"notes": ["An oxide or a halide without a gap is often a false metal, whose couplings can be far from the real crystal's.", "In this calculation it is a metal. The moment on O (0.20 μB) counts as induced, and not as a spin. Induced moments are by Hirshfeld's partitioning.", "All of one atom's couplings add up to: Cu +29.9 meV. In such a sum each counts as positive where it favours this order. The model fades them out between 12 and 24 Å, and each sum is of the faded ones, though the chief couplings are given whole. Pairs that the crystal's symmetry relates have different couplings in this order, which no Heisenberg model on a rigid lattice would give. One cause may be that the order strains the cell, so that the pairs' lengths differ from those listed by up to 0.02 Å. The couplings are therefore averaged for all but the magnons, and then add up to: Cu +8.96 meV. In the model, parallel spins lie 22 meV per spin above this order, with the structure held.", "Cooled in UppASD, the model ends in a spiral or canted state, 3.7 meV per spin below this order. That gain is 45.1% of the cooled state's energy. In that state the Cu–Cu pairs at 4.57 Å that are opposed in this order have a mean cosine of +1.00, and the Cu–Cu pairs at 5.60 Å that are parallel in this order have a mean cosine of −0.50.", "In a classical Monte Carlo (UppASD) the cooled state orders at 48 K, against 63 K in mean field. Since that state isn't the collinear order that was calculated, neither of its temperatures is given as a value. Couplings from small turns may not hold so far from the calculated order, so they suggest only that turning some spins would lower it. Moments this small change their size as they turn, which the model leaves out, so the temperatures may be wrong by a factor of two or more. In a ferrimagnet the Curie–Weiss temperature describes only the susceptibility far above the transition, and says little about the transition itself.", "The response is on a k-mesh of 512 points, with a smearing of 0.1 eV.", "A metal's distant couplings converge slowly. In our test on 142 metals of up to 16 atoms, by the force theorem, a k-mesh 1.5 times as fine, with the couplings faded out by 36 Å, changed the mean-field temperature by a median 1%. It changed those stiffnesses and magnon speeds that we would give as values by a median 3%, and one in ten by over 14%, and it reversed the order's stability against small turns in 9 of the metals.", "The remaining notes are on the crystal's structure and ground state.", "In its magnetic order, a distortion strains the crystal by up to 0.2% and shifts atoms by up to 0.03 Å, which is averaged out in the structure that is given."]}, "run_times": {"this_property": ["r²SCAN single point (15 atoms, 72 k-points, spin-polarised, light settings): 12 s on 4 vCPUs (AMD EPYC).", "r²SCAN single point with exchange couplings (15 atoms, 8×8×8 k-mesh, spin-polarised): 17 min on 16 vCPUs (Intel Xeon).", "UppASD, classical Heisenberg Monte Carlo temperature scan with the model's ground state and spin waves (6 spins and 5,550 couplings per cell, supercells of some thousands of spins): 14 min on 4 vCPUs (AMD EPYC).", "Together these used 5.5 vCPU-hours."]}}